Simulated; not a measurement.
{"formula": "AgInBr4", "space_group": "P-42c", "property": "refractive index and optical absorption", "method": {"name": "r²SCAN+rVV10 by independent particles, moved to HSE06's gap, without excitons, local fields, phonons or spin–orbit coupling", "program": "dft", "known_error": "In our tests on 54 crystals with direct gaps over 1.2 eV, it missed the refractive index measured below the gap by 3% on average, while Abbe numbers were about a quarter too high, and absorption near the edge was often only half the measured."}, "notes": ["The onsets share the error of HSE06's gap. In our tests on 80 compounds of Cu or Ag, HSE06 missed the measured gap by 0.35 eV on average, and was usually too narrow.", "The remaining notes are on the crystal's structure and ground state.", "r²SCAN+rVV10 puts Cu's and Ag's filled d levels too high, so such a compound's gap is typically 1 to 2 eV too narrow, and can close."], "caution": "Some of these results are doubtful; see the notes after them.", "structure": {"cell": {"a": 5.808, "c": 11.74}, "sites": [["Ag", "2e", 0, 0, 0], ["In", "2b", 0.5, 0, 0.25], ["Br", "8n", 0.2717, 0.263, 0.6289]], "relaxed_in": "r²SCAN+rVV10", "starting_structure": "a calculated one, made by putting other elements into a structure from the Materials Project or the Crystallography Open Database and relaxing it with the learned potential PET-OMat"}, "values": {"refractive_index_at_long_wavelengths": 1.9, "electronic_permittivity": 3.62, "refractive_index_at_589_nm": 1.96, "refractive_index_at_589_nm_by_polarisation": {"across c": 1.96, "along c": 1.97}, "birefringence_at_long_wavelengths": 0.002, "birefringence_at_589_nm": 0.006, "abbe_number": 19, "onset_of_direct_absorption_at_1_per_μm_eV": 3.32, "onset_above_band_gap_eV": 0.02, "onset_of_direct_absorption_at_10_per_μm_eV": 4.14, "direct_absorption_at_589_nm_per_μm": 0, "efficiency_of_an_ideal_solar_cell_0.5_μm_thick_by_direct_absorption_percent": 2.1}, "ground_state": {"method": "r²SCAN+rVV10", "program": "dft", "energy_above_hull_meV_per_atom": 61, "magnetic_order": "none"}, "notes_on_the_results": {"notes": ["Every transition is moved up by 0.85 eV, which makes the least direct gap 3.31 eV, as in HSE06. That is also its band gap.", "The transition across r²SCAN+rVV10's least direct gap, at Γ, is allowed: its Kane energy 2|p|²/m is 3.13 eV, as a mean over polarisations (2.9 across c and 3.5 along c). That is summed over the 3 transitions within about 0.03 eV of the lowest.", "The polarisations' onsets lie close together: their spread, from where one reaches 1 per μm to where all do, is 0.01 eV.", "Up to 10 eV, the mean ε₂, smoothed by 0.1 eV, has peaks of 1.3 at 4.3 eV, 3.9 at 6.2 eV, 5.9 at 8.7 eV and 4.9 at 9.5 eV.", "Spin–orbit coupling, which is left out, narrows the band gap by 0.09 eV, and may move the onsets by as much."]}, "run_times": {"this_property": ["HSE06 single point (12 atoms, 32 k-points): 16 s on 16 vCPUs (AMD EPYC).", "r²SCAN+rVV10 single point with independent-particle optics (12 atoms, 75 k-points, 129 bands, k·p interpolation between the k-points): 2.0 min on 4 vCPUs (Intel Xeon).", "r²SCAN+rVV10 single point with independent-particle optics (12 atoms, 75 k-points, 1 k-point for the optics, 24 empty bands): 52 s on 4 vCPUs (Intel Xeon).", "Together these used 16 vCPU-minutes."]}}